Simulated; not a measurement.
{"formula": "C9H6BrClO", "space_group": "P2_1/c", "property": "orbital make-up of the electronic states", "method": {"name": "r²SCAN+rVV10, with Löwdin's projections of the states", "program": "our DFT code", "known_error": "In our tests on 61 crystals, our DFT code and VASP agreed within 0.05 eV on a centre and 1 point on a share nine times in ten, but another choice of orbitals often changes a share by 10 to 60% of itself, and typically moves a centre by 0.1 eV, or by 0.3 for an early metal's d and 0.7 for a metal's p."}, "notes": ["Our DFT code projects the states on free atoms' orbitals, made orthogonal by Löwdin's method, and our own script averages over energy, so counts and shares are approximate.", "A shell's centre is the mean energy of the middle 80% of its filled states, over all its element's atoms, and its marks are the means around their 10% and 90% points. Its count includes its share of the bonds, so a formally empty shell has one too.", "What a shell has below the lowest energy that is counted, as in the 2s bands of N, O and F, is left out, so its count can be short.", "Energies are from the valence-band top, and states are counted down to −12 eV. A shell may have gaps between its marks, so its centre is a mean and needn't be a level. Weight in a distant band can pull a mark far out, and the centre too.", "The shares of the highest filled and the lowest empty state are means over any states that are degenerate with them. Those within 0.3 eV can differ, since a flatter band nearby can outweigh that state.", "The rest of the states lies in shells that aren't named, such as most elements' outer s, or in no orbital, as between the atoms.", "These states are calculated without spin–orbit coupling, which would split Br 4p.", "The remaining notes are on the crystal's structure and ground state.", "In a crystal of molecules, the gap in r²SCAN+rVV10 was typically 35 to 45% narrower than by G₀W₀ in our tests."], "values": {"filled_shells": {"C 2p": {"electrons_per_atom": 2.7, "centre_eV": -4.57, "lower_mark_eV": -8.9, "upper_mark_eV": -0.7}, "H 1s": {"electrons_per_atom": 0.7, "centre_eV": -5.36, "lower_mark_eV": -9.6, "upper_mark_eV": -2.4}, "O 2p": {"electrons_per_atom": 4.6, "centre_eV": -3.3, "lower_mark_eV": -6.6, "upper_mark_eV": -0.2}, "Br 4p": {"electrons_per_atom": 5.1, "centre_eV": -1.53, "lower_mark_eV": -4.5, "upper_mark_eV": -0.5}, "Cl 3p": {"electrons_per_atom": 5.1, "centre_eV": -2.38, "lower_mark_eV": -5.7, "upper_mark_eV": -1.2}}, "shares_within_0.3_eV_of_the_valence_band_top_percent": {"C 2p": 52, "O 2p": 30, "Br 4p": 10, "Cl 3p": 5, "H 1s": 2, "the rest": 2}, "shares_within_0.3_eV_of_the_conduction_band_bottom_percent": {"C 2p": 73, "O 2p": 18, "Cl 3p": 2, "H 1s": 2, "the rest": 4}, "shares_of_the_highest_filled_state_percent": {"C 2p": 47, "O 2p": 28, "Br 4p": 17, "Cl 3p": 5, "H 1s": 2, "the rest": 1}, "shares_of_the_lowest_empty_state_percent": {"C 2p": 72, "O 2p": 18, "H 1s": 3, "Cl 3p": 2, "Br 4p": 1, "the rest": 4}}, "structure": {"cell": {"a": 7.551, "b": 8.101, "c": 15.291, "beta": 116.66}, "sites": [["C", "4e", 0.1775, 0.1589, 0.2838], ["C", "4e", 0.1858, 0.1425, 0.4552], ["C", "4e", 0.2115, 0.0779, 0.3779], ["C", "4e", 0.2178, 0.0389, 0.5333], ["C", "4e", 0.271, 0.5863, 0.8798], ["C", "4e", 0.2722, 0.6265, 0.0344], ["C", "4e", 0.2846, 0.0469, 0.2429], ["C", "4e", 0.2981, 0.621, 0.7928], ["C", "4e", 0.3002, 0.6909, 0.9576], ["H", "4e", 0.02, 0.1666, 0.2336], ["H", "4e", 0.1423, 0.23, 0.9548], ["H", "4e", 0.1983, 0.0869, 0.5947], ["H", "4e", 0.2926, 0.7041, 0.096], ["H", "4e", 0.3465, 0.6822, 0.4581], ["H", "4e", 0.4357, 0.0903, 0.2646], ["O", "4e", 0.3295, 0.7524, 0.7641], ["Br", "4e", 0.2677, 0.1102, 0.7995], ["Cl", "4e", 0.1696, 0.0341, 0.1131]], "relaxed_in": "r²SCAN+rVV10", "starting_structure": "a measured one from the Crystallography Open Database"}, "ground_state": {"method": "r²SCAN+rVV10", "program": "our DFT code", "energy_above_hull_meV_per_atom": 219, "magnetic_order": "none"}, "notes_on_the_results": {"notes": ["The remaining notes are on the crystal's structure and ground state.", "Its volume ends 7% smaller than in the measured structure from which it began. The calculation leaves out thermal and zero-point expansion."]}, "run_times": {"this_property": ["Our DFT code, r²SCAN+rVV10 single point with density of states (72 atoms, 36 k-points, 224-point k-mesh for the density of states): 1.9 min on 16 vCPUs (AMD EPYC)."]}}